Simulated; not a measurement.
{"formula": "SrYAuSe2S", "space_group": "Cmcm", "property": "refractive index and optical absorption", "method": {"name": "r²SCAN by independent particles, moved to HSE06's gap, without excitons, local fields, phonons or spin–orbit coupling", "program": "dft", "known_error": "In our tests on 54 crystals with direct gaps over 1.2 eV, it missed the refractive index measured below the gap by 3% on average, while Abbe numbers were about a quarter too high, and absorption near the edge was often only half the measured."}, "notes": ["If p, d or f levels of Au form a band edge, spin–orbit coupling mixes them, which can shrink the spread between polarisations.", "The onsets share the error of HSE06's gap. In our tests on 150 semiconductors to which it gave 1 to 4 eV, HSE06 missed the measured gap by 0.3 eV on average, and was up to about 1 eV too narrow in ionic ones.", "The remaining notes are on the crystal's structure and ground state.", "The gap in r²SCAN is typically 20 to 30% too narrow, by our tests."], "caution": "Some of these results are doubtful; see the notes after them.", "structure": {"cell": {"a": 4.121, "b": 13.642, "c": 10.404}, "sites": [["Sr", "4c", 0, 0.2554, 0.25], ["Y", "4a", 0, 0, 0], ["Au", "4c", 0, 0.5279, 0.25], ["Se", "8f", 0, 0.3551, 0.5541], ["S", "4c", 0, 0.9169, 0.25]], "relaxed_in": "r²SCAN", "starting_structure": "a calculated one from the Open Quantum Materials Database"}, "values": {"refractive_index_at_long_wavelengths": 2.66, "electronic_permittivity": 7.09, "refractive_index_at_589_nm": 2.95, "refractive_index_at_589_nm_by_polarisation": {"along a": 3.0, "along b": 2.92, "along c": 2.92}, "birefringence_at_long_wavelengths": 0.018, "birefringence_at_589_nm": 0.079, "abbe_number": null, "onset_of_direct_absorption_at_1_per_μm_eV": 2.27, "onset_above_band_gap_eV": 0.19, "onset_of_direct_absorption_at_10_per_μm_eV": 3.16, "direct_absorption_at_589_nm_per_μm": 0.28, "efficiency_of_an_ideal_solar_cell_0.5_μm_thick_by_direct_absorption_percent": 16.3}, "ground_state": {"method": "r²SCAN", "program": "dft", "energy_above_hull_meV_per_atom": 73, "magnetic_order": "none"}, "notes_on_the_results": {"notes": ["Every transition is moved up by 0.49 eV, which makes the least direct gap 2.08 eV, as in HSE06. That is also its band gap.", "The transition across r²SCAN's least direct gap, at Γ, is allowed: its Kane energy 2|p|²/m is 1.33 eV, as a mean over polarisations (4.0 along a, 0.00 along b and 0.00 along c).", "Some polarisation reaches 1 per μm at 2.12 eV, and at 2.42 eV all of them do, a spread of 0.30 eV. By axis, it is first reached at 2.12 eV along a, 2.42 eV along b and 2.28 eV along c. In between, the strongest absorption falls back to 1.9 per μm, at 2.42 eV.", "Up to 9 eV, the mean ε₂, smoothed, has peaks of 11 at 4.2 eV and 10 at 4.7 eV.", "Light of 589 nm lies above the direct gap, so the index there is the real part of a complex one, which we haven't tested and which can change fast with the wavelength. The mean index rises by 0.2874 from 656 to 486 nm, for an Abbe number of 6.8, which doesn't count, since the crystal absorbs at or near those wavelengths.", "Sunlight (AM1.5G) offers 12.9 mA/cm² above the band gap of 2.08 eV, of which a film 500 nm thick on a mirror, with no reflection at its front, absorbs 10.0. With only the radiative loss of a perfect absorber with that gap, a film's efficiency would be 16.3%.", "Spin–orbit coupling, which is left out, narrows the least direct gap by 0.05 eV, and may move the onsets by as much."]}, "run_times": {"this_property": ["HSE06 single point (12 atoms, 48 k-points): 29 s on 16 vCPUs (AMD EPYC).", "r²SCAN single point with independent-particle optics, 2 runs (12 atoms, 81 k-points): 26 s (1 k-point for the optics, 42 empty bands) and 8.9 min (74 empty bands) on 4 vCPUs (AMD EPYC).", "Together these used 45 vCPU-minutes."]}}